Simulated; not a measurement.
{"property": "how strain changes a hop's barrier", "host": "wurtzite ZnO", "formula": "ZnO", "defect": "an interstitial Li", "symbol": "Li_i", "method": "Plane-wave PAW DFT, in a supercell of 140 sites with one k-point away from Γ, Gaussian smearing of 0.01 eV and no symmetry, at 0 K and without vibrations, dispersion or spin–orbit coupling. The starts are the lowest form and the highest saddle of the lowest path for long-range travel that a search with elastic bands had found in r²SCAN, without strain and with an older build. r²SCAN relaxed the atoms to 0.005 eV/Å without strain, and to 0.01 at each strain of the series. The saddle, to twice those forces, came from a minimum-mode search that tested its curvature and order once but not its ends, and was mostly followed by relaxations across that mode and our own Newton steps along it. HSE06 and PBEsol each moved the atoms again, without strain. Each method has its own lattice and elastic constants, and its cutoff's middle is 570 eV in r²SCAN, 510 eV in HSE06 and 510 eV in PBEsol. Each relaxed cell was searched for lower electronic states. A strained one starts from the unstrained structure and magnetic order, so another form may come lower under strain. Dipoles come from the stress less the perfect supercell's, averaged over the defect's own symmetry. Charged formation energies have Kumagai and Oba's correction, with r²SCAN's static permittivity and its slope in the strain. Their dipoles take the band edge's own slope, in place of the program's estimated offset. A barrier is a plain difference of energies.", "known_error": "This kind missed its check against measurements. The main methods missed five measured migration volumes, all small, by 93% of their mean size on average. Only one was in a host with a gap, germanium, where r²SCAN has the right sign but over twice the size. No saddle's anisotropy was checked. A migration volume can depend on the supercell's size, mostly in oxides and Ge. In r²SCAN a larger supercell changed 13 of 77 migration volumes by over 10% and 0.5 Å³, with a median of 19% among those. Ten of them were among the 32 in oxides, and two among the five in Ge.", "definitions": "Strain and stress are positive in tension. The conventional cell's a lies along x and its b in the plane of x and y, and tensors are listed as xx, yy, zz, yz, xz and xy. The elastic dipole is minus the formation energy's slope in the strain, with the atoms' chemical potentials fixed. The relaxation volume is that energy's slope in the pressure, where 1 Å³ is 6.24 meV/GPa. It's the crystal's change of volume at a fixed number of sites. An atom's listed neighbours are only its nearest, and may leave out bonds that are over about a tenth longer. A charged defect's values depend on where its electrons go, and have the Fermi level tied to the valence band's top unless they name the conduction band. Where a strain splits either edge, dipoles and slopes take its mean. The barrier is the saddle's energy over the lowest form's, which needn't lie beside it, and leaves out the defect's formation. The migration dipole is the saddle's less the mean over the lowest form's orientations, and a positive migration volume means that pressure raises the barrier. Under biaxial strain the crystal is a film on the named plane with a free face, and under uniaxial stress a bar along the named direction with free sides, both by linear elasticity.", "notes": ["Another path's top lay within 0.15 eV of this saddle, and could come lower under strain.", "This charge needn't be the stable one at a given Fermi level.", "Without strain, one such path runs only along one line, or any equivalent one, and the search found none as low that spreads further."], "host_crystal": {"space_group": "P6_3mc", "a_b_c_Å": {"r²SCAN": [3.236, 3.236, 5.211], "HSE06": [3.249, 3.249, 5.221], "PBEsol": [3.23, 3.23, 5.213]}, "volume_per_atom_Å3": {"r²SCAN": 11.81, "HSE06": 11.94, "PBEsol": 11.77}, "bulk_modulus_GPa": {"r²SCAN": 150, "HSE06": 145, "PBEsol": 145}, "elastic_constants_in_r²SCAN_GPa": {"C11": 210, "C12": 130, "C13": 113, "C33": 222, "C44": 38, "C66": 40}, "band_gap_eV": {"r²SCAN": 1.26, "HSE06": 2.52, "PBEsol": 0.72}, "gap_under_pressure_meV_per_GPa": {"r²SCAN": 10.3, "HSE06": 16.1, "PBEsol": 9.9}}, "lowest_form": {"charge": 1, "net_spin_μB": 0, "structure_in_r²SCAN": {"point_group_within_0.1_Å": "3m", "in_words": "One Li lies between the sites, with 3 O at 1.92 Å and 6 Zn at 2.40 to 2.47 Å.", "nearest_atoms_Å": ["Li 0.00 0.00 0.00", "O 1.54 -0.89 0.73", "O 0.00 1.77 0.73", "O -1.54 -0.89 0.73", "Zn 0.00 2.01 -1.31", "Zn 1.74 -1.00 -1.31", "Zn -1.74 -1.00 -1.31", "Zn 1.71 0.98 1.49", "Zn -1.71 0.98 1.49", "Zn 0.00 -1.97 1.48"]}, "Bader_charges_and_volumes_in_r²SCAN": "Li +0.88 e and 2.7 Å³; the perfect host's O -1.29 e and 13.1 Å³; the perfect host's Zn +1.29 e and 10.5 Å³", "elastic_dipole_eV": {"r²SCAN": [6.3, 6.3, 5.2, 0.0, 0.0, 0.0], "HSE06": [5.8, 5.8, 4.8, 0.0, 0.0, 0.0], "PBEsol": [6.2, 6.2, 5.0, 0.0, 0.0, 0.0]}, "relaxation_volume_Å3": {"r²SCAN": 6.4, "HSE06": 6.1, "PBEsol": 6.4}, "relaxation_volume_with_the_Fermi_level_at_the_conduction_band_Å3": {"r²SCAN": 8.0, "HSE06": 8.6, "PBEsol": 8.0}}, "saddle": {"charge": 1, "net_spin_μB": 0, "structure_in_r²SCAN": {"point_group_within_0.1_Å": "3m", "in_words": "One Li lies between the sites, with 3 O at 1.83 Å and 3 Zn at 2.19 Å. The host's other largest moves are Zn by 0.32 Å, Zn by 0.32 Å and Zn by 0.32 Å.", "nearest_atoms_Å": ["Li 0.00 0.00 0.00", "O 0.00 -1.78 -0.44", "O 1.54 0.89 -0.44", "O -1.54 0.89 -0.43", "Zn 1.89 -1.10 0.17", "Zn 0.00 2.18 0.16", "Zn -1.89 -1.09 0.17"]}, "Bader_charges_and_volumes_in_r²SCAN": "Li +0.87 e and 2.7 Å³", "elastic_dipole_eV": {"r²SCAN": [8.4, 8.4, 4.4, 0.0, 0.0, 0.0], "HSE06": [7.8, 7.8, 3.4, 0.0, 0.0, 0.0], "PBEsol": [8.3, 8.3, 4.2, 0.0, 0.0, 0.0]}, "relaxation_volume_Å3": {"r²SCAN": 7.5, "HSE06": 6.9, "PBEsol": 7.6}, "relaxation_volume_with_the_Fermi_level_at_the_conduction_band_Å3": {"r²SCAN": 9.2, "HSE06": 9.5, "PBEsol": 9.2}}, "hop": {"largest_moves_between_its_ends": "Li by (0.0, 0.0, 2.6) Å", "barrier_eV": {"r²SCAN": 0.62, "HSE06": 0.62, "PBEsol": 0.6}, "migration_dipole_eV": {"r²SCAN": [2.1, 2.1, -0.9, 0.0, 0.0, 0.0], "HSE06": [2.0, 2.0, -1.5, 0.0, 0.0, 0.0], "PBEsol": [2.0, 2.0, -0.8, 0.0, 0.0, 0.0]}, "migration_volume_Å3": {"r²SCAN": 1.1, "HSE06": 0.9, "PBEsol": 1.2}, "slopes_of_the_barrier": {"meV_per_%_of_biaxial_strain": {"(0 0 1)": {"r²SCAN": -50, "HSE06": -54, "PBEsol": -49}}, "meV_per_%_of_strain_under_uniaxial_stress": {"[1 0 0]": {"r²SCAN": -13, "HSE06": -15, "PBEsol": -13}}}, "classical_rates_with_an_assumed_prefactor_of_1e13_per_s": {"at_400_°C": {"log10_of_hops_per_s": {"r²SCAN": 8.4, "HSE06": 8.4, "PBEsol": 8.5}, "factor_at_1_GPa_of_pressure": {"r²SCAN": 0.88, "HSE06": 0.91, "PBEsol": 0.88}, "range_of_the_methods_in_decades": 0.1}}}, "agreement_of_the_methods": "Each of the defect's volumes and slopes has 3 methods. Of the 7 that aren't close to zero, they agree on every sign, and their range is a median 9% of the largest size.", "series_in_r²SCAN": {"hydrostatic_pressure": {"volume_change_%": [-1.5, 0.0, 1.5], "pressure_GPa": [2.33, 0.0, -2.17], "lowest_form": {"mean_distance_from_Li_to_its_3_nearest_O_Å": [1.919, 1.919, 1.919]}, "saddle": {"mean_distance_from_Li_to_its_3_nearest_O_Å": [1.813, 1.829, 1.846]}, "barrier_eV": [0.636, 0.618, 0.604]}, "biaxial_strain_on_(0 0 1)": {"strain_%": [-2.0, -1.0, 0.0, 1.0, 2.0], "stress_GPa": [-4.6, -2.27, 0.0, 2.19, 4.27], "volume_change_per_unit_strain": 0.98, "lowest_form": {"mean_distance_from_Li_to_its_3_nearest_O_Å": [1.884, 1.901, 1.919, 1.936, 1.954]}, "saddle": {"mean_distance_from_Li_to_its_3_nearest_O_Å": [1.806, 1.817, 1.829, 1.84, 1.854]}, "barrier_eV": [0.72, 0.669, 0.618, 0.568, 0.52]}, "uniaxial_stress_along_[1 0 0]": {"strain_%": [-1.0, 0.0, 1.0], "stress_GPa": [-1.21, 0.0, 1.18], "volume_change_per_unit_strain": 0.26, "lowest_form": {"mean_distance_from_Li_to_its_3_nearest_O_Å": [1.914, 1.919, 1.924]}, "saddle": {"mean_distance_from_Li_to_its_3_nearest_O_Å": [1.827, 1.829, 1.832]}, "barrier_eV": [0.633, 0.618, 0.606]}}, "run_times": ["r²SCAN relaxation and search for lower states of the perfect supercell, in the DFT code (140 atoms): 112 s on 8 vCPUs (AMD EPYC).", "r²SCAN relaxation and search for lower states, in the DFT code (141 atoms): 176 s on 8 vCPUs (AMD EPYC).", "r²SCAN relaxations and searches for lower states under strain of the perfect supercell, in the DFT code, 3 runs (140 atoms): 156 to 310 s each on 8 vCPUs (AMD EPYC).", "r²SCAN relaxations and searches for lower states under strain, in the DFT code (141 atoms): 873 s on 8 vCPUs (AMD EPYC).", "r²SCAN saddle search and search for lower states, in the DFT code (141 atoms): 667 s on 8 vCPUs (AMD EPYC).", "r²SCAN saddle searches and searches for lower states under strain, in the DFT code (141 atoms): 807 s on 8 vCPUs (AMD EPYC).", "HSE06 relaxation and search for lower states of the perfect supercell, in the DFT code (140 atoms): 24 s on one H200.", "HSE06 relaxation and search for lower states, in the DFT code (141 atoms): 25 s on one H200.", "HSE06 saddle search and search for lower states, in the DFT code (141 atoms): 30 s on one H200.", "PBEsol relaxation and search for lower states of the perfect supercell, in the DFT code (140 atoms): 54 s on 8 vCPUs (AMD EPYC).", "PBEsol relaxation and search for lower states, in the DFT code (141 atoms): 76 s on 8 vCPUs (AMD EPYC).", "PBEsol saddle search and search for lower states, in the DFT code (141 atoms): 64 s on 8 vCPUs (AMD EPYC)."]}